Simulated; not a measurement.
{"formula": "BeTe", "space_group": "F-43m", "property": "point defect", "of": {"defect": "Te vacancy"}, "method": {"name": "r²SCAN supercell at one k-point, searched from several starting structures in PBEsol, corrected for its size, and set against HSE06's band edges", "program": "VASP 6.6.1, with our DFT code for the band edges and the permittivity, and pydefect 0.10.1 for the correction", "known_error": "Seven anion vacancies' levels were 0.6 eV from measured ones on average; formation energies were 0.5 eV off for Schottky and Frenkel pairs, nearly all in halides, and a like calculation of neutral oxygen vacancies was 0.8 eV off."}, "notes": ["A charge more negative than −2 would be unusual for this defect, and isn't counted. Its last electrons may be trapped on the host's atoms beside it. Whether a charge more negative than −2 is stable isn't known, since that turns on an energy that this method can't give.", "The remaining notes are on the crystal's structure and ground state.", "The gap in r²SCAN is typically 20 to 30% too narrow, by our tests.", "With spin–orbit coupling a gap in r²SCAN is usually too narrow, so it needn't be nearer the real one than the gap without."], "caution": "Some of these results are doubtful; see the notes after them.", "structure": {"cell": {"a": 5.658}, "sites": [["Be", "4a", 0, 0, 0], ["Te", "4c", 0.25, 0.25, 0.25]], "relaxed_in": "r²SCAN", "starting_structure": "a calculated one from the Materials Project"}, "values": {"host_band_gap_eV": 2.7, "stable_charges": [2, 1, 0, -2], "further_charges_may_be_stable": true, "transition_levels": [{"charges": "+2/+1", "above_valence_band_eV": 1.12, "below_conduction_band_eV": 1.58}, {"charges": "+1/0", "above_valence_band_eV": 1.42, "below_conduction_band_eV": 1.27}, {"charges": "0/-2", "above_valence_band_eV": 2.09, "below_conduction_band_eV": 0.6}], "formation_energy_with_fermi_level_at_valence_band_top_eV": {"+2": 1.29, "+1": 2.42, "0": 3.84, "-1": 6.0, "-2": 8.02}, "formation_energy_with_fermi_level_in_mid_gap_eV": 3.76, "growth_for_these_energies": {"favours_the_defect": "most", "chemical_potentials_from_elements_at_0_K_eV": {"Te": -0.93}, "in_equilibrium_with": ["elemental Be"]}, "opposite_growth": {"chemical_potentials_from_elements_at_0_K_eV": {"Te": 0.0}, "in_equilibrium_with": ["elemental Te"], "adds_to_formation_energy_eV": 0.93}, "unpaired_electrons": {"+2": 0, "+1": 1, "0": 0, "-2": 0}, "capture_of_a_carrier": {"charge_before": 0, "captures": "hole", "zero_phonon_line_eV": 1.42, "relaxation_energy_eV": 0.66, "mean_phonon_energy_meV": 36, "huang_rhys_factor": 18.2, "classical_barrier_to_nonradiative_capture_eV": 0.22, "emission_peak_if_radiative_eV": 0.76, "emission_width_at_300_K_eV": 0.47}}, "ground_state": {"method": "r²SCAN", "program": "our DFT code", "energy_above_hull_meV_per_atom": 0, "magnetic_order": "none"}, "notes_on_the_results": {"notes": ["Charges from +2 to −4 were calculated, in a supercell of 54 atoms whose images lie 12.0 Å apart. There, at one mean-value k-point, away from Γ, VASP relaxed 20 defect structures with PBEsol, and then, with r²SCAN, the best at each charge that the defect held. A relaxation stops, often at its first step in the second functional, once it is predicted to gain under 4 meV more in the first or 8 meV in the second, and that gain is counted. One that runs out of steps may have up to 50 meV left. The size correction (after Kumagai and Oba) uses a static permittivity of 8.2.", "Aligned by the mean electrostatic potential, HSE06's valence-band top lies 0.29 eV below r²SCAN's, and its conduction-band bottom 0.04 eV above r²SCAN's, whose gap is 2.37 eV with the supercell's settings. These values leave out spin–orbit coupling, which narrows the ground state's gap by 0.29 eV. Unless it is said below, a deep level stays put while those edges move, so its depth changes by that edge's shift.", "The level (0/−2) takes more than one electron at once, but there the charge −1 lies 0.07 eV higher, so near that a negative U isn't shown.", "At a charge of +2, its 4 nearest Be (at first 2.45 Å away) move about 0.55 Å outwards. At a charge of +1, with one unpaired electron and 59% of the atoms' spin on three Be, its 4 nearest Be (at first 2.45 Å away) move about 0.25 Å outwards. At a charge of 0, its 4 nearest Be (at first 2.45 Å away) move about 0.1 Å inwards. At a charge of −2, one Be atom nearby moves 2.8 Å, into the empty site, and then has 3 Be at 2.08 to 2.22 Å. At a charge of −3, with one unpaired electron and 64% of the atoms' spin on two Be, one Be atom nearby moves 2.8 Å, into the empty site, and then has 3 Be at 2.12 to 2.18 Å.", "At a charge of 0 the defect can capture a hole from the valence-band top, which frees 1.42 eV. The atoms then move, by 2.5 amu^½ Å in mass-weighted distance, and give 0.66 eV to phonons, so the emission peaks at 0.76 eV. Of that relaxation, 0.06 eV is the correction for the cell's size, mostly for the ions' polarisation beyond it. The motion and its forces are only those within the cell. By the forces that set off that motion, the phonons' mean energy is 36 meV, and so the Huang–Rhys factor is 18. That makes the band 0.37 eV wide at half its height in the cold, and 0.47 eV at 300 K. The two states' parabolas cross 0.22 eV up, which is the classical barrier to capture without light. Any error in HSE06's gap passes into these energies. Stiff modes rule the phonons' mean energy, so the Huang–Rhys factor is a lower bound. In our tests in GaN, this method's emission peaks were 0.15 to 0.9 eV too low.", "These numbers aren't settled, and are only for information. With the Fermi level at the valence-band top, the formation energy came out at 10.64 eV at a charge of −3 and 14.50 eV at −4. Counted from the valence-band top, the runs put the level (−2/−3) at 2.62 eV.", "At a charge of −2 and −3 it has in effect become Be on Te's site beside a vacancy of Be. No barrier to that change was calculated, so a plain vacancy may persist, with other levels. Only the nearest neighbours are listed, so longer bonds may be left out. HSE06 often makes so wide a gap too narrow, by a few tenths of an eV or, in the widest, by over 2 eV, so levels may lie further from one edge or both than is given, and one just inside the true gap may be missed. The edges' error also passes into the formation energies of charged states, and of those with a shallow or localised carrier."]}, "run_times": {"this_property": ["Our DFT code, r²SCAN single point (2 atoms, 6×6×6 k-mesh): 3 s on 4 vCPUs (Intel Xeon).", "Our DFT code, HSE06 single point (2 atoms, 6×6×6 k-mesh): 4 s on 16 vCPUs (Intel Xeon).", "Our DFT code, r²SCAN single point with band energies (2 atoms, 7×7×7 k-mesh, bands at 4 k-points): 6 s on 4 vCPUs (Intel Xeon).", "Our DFT code, r²SCAN DFPT Γ-point phonons, permittivity and Born charges with their ground state (2 atoms, 6×6×6 k-mesh, 6×6×6 k-mesh for the density and further k-points of its own for the field's response): 9 s on 4 vCPUs (Intel Xeon).", "pydefect, finite-size charge corrections, 24 runs: 2 to 3 s each on 4 vCPUs, summing to 49 s.", "Its runs, timed or not, include those on the perfect crystal, and any on an element, but not those behind its hull of competing phases."]}}